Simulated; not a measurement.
{"formula": "Cs2HgO2", "space_group": "I4/mmm", "property": "band gap under pressure", "method": {"name": "r²SCAN+rVV10, from cells of slightly less and more volume with the shape and atoms relaxed, at 0 K", "program": "dft", "known_error": "In our tests of r²SCAN on nine mostly stiff crystals without moments, the gap's dE/d ln V was on average 1.0 eV from the measured one and its dE/dP 7 meV per GPa, though a soft crystal's error per GPa can be many times that."}, "notes": ["The slopes leave out spin–orbit coupling, which can change them.", "The remaining notes are on the crystal's structure and ground state.", "The gap in r²SCAN+rVV10 is typically 20 to 30% too narrow, by our tests."], "values": {"gap_slope_with_pressure_meV_per_GPa": -75.6, "gap_slope_with_log_volume_eV": 2.06, "least_direct_gap_slope_with_log_volume_eV": 1.58, "hydrostatic_bulk_modulus_GPa": 27.2}, "structure": {"cell": {"a": 4.347, "c": 14.501}, "sites": [["Cs", "4e", 0, 0, 0.3355], ["Hg", "2a", 0, 0, 0], ["O", "4e", 0, 0, 0.1354]], "relaxed_in": "r²SCAN+rVV10", "starting_structure": "a measured one from the Crystallography Open Database"}, "ground_state": {"method": "r²SCAN+rVV10", "program": "dft", "energy_above_hull_meV_per_atom": 0, "band_gap_eV": 2.46, "band_gap_with_spin_orbit_eV": 2.44, "magnetic_order": "none"}, "notes_on_the_results": {"notes": ["With 2% less and more volume (steps of 0.02 in ln V), and the shape and atoms relaxed, the pressure changes by +0.57 and −0.51 GPa, which is a bulk modulus of 27.2 GPa. Each 1% of volume changes a by 0.46% and c by 0.08%.", "The r²SCAN+rVV10 gap changes by −42 meV when squeezed and by +40 meV when stretched, so dE/d ln V is 2.06 eV and dE/dP is −75.6 meV per GPa.", "The least direct gap changes by −31 meV when squeezed and by +32 meV when stretched, so its dE/d ln V is 1.58 eV and its dE/dP is −58.2 meV per GPa."]}, "run_times": {"this_property": ["r²SCAN+rVV10 relaxation in a fixed cell, 5 runs (5 atoms, 288 k-points): from 7 s (1 step) to 13 s (3 steps) on 4 vCPUs (AMD EPYC), summing to 50 s.", "r²SCAN+rVV10 single point with band energies, 3 runs (5 atoms, 64 k-points, bands at 41 k-points): 10 to 11 s each on 4 vCPUs (AMD EPYC), summing to 32 s.", "Together these used 5.5 vCPU-minutes."]}}